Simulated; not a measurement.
{"material": "amorphous SiO₂/largely crystalline HfO₂ with an oxide layer of Bi, at 10.9×10¹⁴ cations/cm²", "family": "thinner and thicker dipole layers between amorphous silica and largely crystalline hafnia", "design": {"dopant": "Bi", "codopant": null, "share": 50, "cations": 12}, "added_cations_1e14_per_cm2": {"Bi": 10.88}, "method": "Learned potentials made this structure. NEP89 quenched the two films, and PET-MAD relaxed them, and then, with every mass set to 25 u, melted the middle of the stack at 5000 K, held it at 3200 K for 4.5 ps, cooled it to 1400 K in 9 ps and then to 100 K, and relaxed it. r²SCAN at 500 eV (PAW, Γ point, dipole correction) then relaxed it for up to 12 steps, towards 0.12 eV/Å. Atoms tagged 0 stayed where the potentials put them, and those tagged 2 moved as one body. The undoped stacks' and crystalline oxides' values were calculated beforehand in the DFT code, with the same PAW files. A threshold shift is the vacuum step of a blank, which is the same stack with a layer of HfO₂, less this stack's. The blank's layer has as many cations as this one. What HSE06 adds to the blank is taken from a blank with eight. No cell was tested for whether bonds still join the silica to the hafnia.", "check_against_measurements": "At this dose the method failed its check. With La, Al and Y, mean shifts from the blank were 0.37 V off, where predicting no shift gives 0.29, though the three came out in the measured order. From the stack with no layer, which wasn't the check's zero, they were 0.20 V off. The measured values were interpolated or scaled from other doses, and the other elements and quantities are unchecked at this one. No measured shift was compared for Bi.", "limits": "There is no silicon channel, gate metal or fixed charge, and the layer was put at the interface by hand. The potentials have no explicit long-range electrostatics. PET-MAD's energies favour large dipoles more than r²SCAN's do, so it probably exaggerates differences between layers. The slab's free faces can set its gap. The melt's height is fixed by an assumed volume for each oxide, which the added thickness mostly repeats.", "note": "This is one small glass. Its step scatters from glass to glass by 0.6 to 1.2 V, depending on the layer, so only the mean of many is a prediction. A state's shares are as the DFT code divides it among the atoms, and another division would give other shares.", "zero_of_the_shifts": "The blank only adds HfO₂ to HfO₂, which should shift nothing, yet its vacuum step lies 0.41 ± 0.05 V from that of the stack with no layer, for an unknown cause. So the zero of these shifts is unsure by about that much, and those from the blank were mostly more negative than the measured ones.", "threshold_shift_of_all_cells_V": {"mean": -0.987, "standard_error": 0.062, "cells": 127, "mean_from_the_stack_with_no_layer": -0.577}, "r2SCAN": {"vacuum_step_hafnia_less_silica_eV": -1.066, "slab_gap_eV": 3.278, "highest_filled_state_shares": {"O": 0.79, "Si": 0.0, "Hf": 0.03, "Bi": 0.18}, "lowest_empty_state_shares": {"O": 0.46, "Si": 0.02, "Hf": 0.01, "Bi": 0.51}, "threshold_shift_V": -0.811, "largest_force_left_eV_per_angstrom": 0.102, "dopants": {"Bi": {"effective_coordination_number": 3.76, "oxygen_bond_angstrom": 2.181, "share_of_its_oxygens_on_Si": 0.46, "share_of_its_oxygens_on_Hf": 0.43}}, "Si_O_Si_bridges": 40, "oxygens_on_one_Si": 16, "O_O_bonds": 0}, "structure_from_the_learned_potentials": {"cell_angstrom": [10.5, 10.5, 31.0], "elements": "O O O O O O Si O O O O Si O Si O O O O O O Si Si O O O Si O O Si Si O O Si O O O Si Si O O O Si O Si O Si O O O O O Si Si Si O O Si Si O Si O Si O Si O O O Si O O O Si O O O Hf O O O Hf Hf Hf O O O Hf Hf O O O O O O O O O O O Hf O O Hf O Hf O Hf O O Hf Hf O O Hf O O Hf Hf Hf O O O O O Hf Hf Hf O O O O O O Hf O O O Hf Hf O O Hf Hf O O Bi O O O Bi O O O Bi Bi Bi O O O O Bi Bi Bi O O Bi Bi O O O O Bi Bi O O", "tags": "100011010110110101000100011010111101001101001011100110001101101100100010121122221211212212122221111112212112212121122112222121111212211211122212111111111111111111111111111111", "positions_angstrom": [[7.641, 1.649, 15.563], [0.661, 9.747, 8.049], [6.392, 0.08, 5.784], [7.056, 6.276, 7.674], [7.616, 2.683, 12.099], [6.524, 4.547, 9.568], [3.548, 4.322, 8.296], [3.23, 10.217, 11.988], [1.014, 5.761, 5.426], [2.111, 8.407, 9.772], [6.441, 7.503, 13.43], [2.032, 4.522, 5.725], [10.318, 3.954, 12.097], [6.395, 9.169, 9.788], [0.21, 8.219, 5.931], [8.633, 2.112, 9.318], [8.786, 9.761, 6.774], [3.926, 5.2, 9.619], [6.623, 9.384, 8.198], [3.448, 2.837, 8.943], [7.683, 5.137, 8.605], [5.606, 6.124, 13.14], [4.848, 4.446, 7.327], [6.923, 8.059, 5.849], [3.56, 4.6, 5.073], [10.213, 6.547, 9.388], [5.433, 6.126, 11.497], [0.083, 6.417, 7.838], [1.705, 9.885, 9.291], [8.781, 2.547, 7.798], [6.763, 0.057, 10.545], [5.128, 3.57, 11.546], [1.708, 0.236, 12.099], [5.698, 2.19, 13.795], [0.452, 0.403, 5.671], [0.74, 5.818, 10.422], [10.4, 6.648, 6.227], [6.131, 1.59, 6.352], [9.242, 6.466, 12.072], [9.856, 8.01, 10.083], [1.228, 3.154, 5.276], [0.122, 5.494, 11.907], [7.602, 1.926, 6.911], [0.953, 1.858, 6.237], [0.671, 8.154, 15.223], [5.069, 4.354, 5.72], [8.801, 5.763, 9.585], [7.316, 7.939, 10.4], [8.282, 8.332, 15.063], [2.431, 1.623, 6.847], [10.278, 2.245, 7.291], [6.343, 1.04, 14.791], [6.262, 3.274, 12.702], [3.51, 1.493, 8.039], [5.62, 2.829, 5.4], [5.017, 1.381, 7.505], [8.693, 7.791, 11.223], [7.446, 8.748, 13.738], [8.871, 6.285, 5.741], [5.251, 4.843, 10.518], [1.031, 0.192, 10.584], [7.275, 6.494, 6.082], [8.504, 8.865, 12.466], [0.879, 9.728, 14.727], [2.263, 4.556, 7.337], [8.531, 4.134, 7.666], [1.523, 1.667, 12.848], [10.399, 9.663, 6.604], [6.222, 5.468, 5.327], [3.064, 0.186, 8.848], [0.948, 9.64, 13.089], [7.186, 9.444, 6.663], [4.102, 5.189, 18.463], [4.035, 10.233, 25.914], [0.874, 5.345, 18.45], [9.179, 8.084, 21.761], [9.271, 2.586, 23.913], [7.531, 7.792, 25.869], [7.537, 10.235, 25.917], [5.782, 3.834, 25.497], [5.738, 2.82, 21.86], [7.534, 1.175, 24.392], [0.603, 3.967, 21.997], [5.877, 6.603, 20.316], [4.032, 2.54, 25.864], [4.022, 0.076, 20.7], [4.037, 6.42, 24.391], [9.284, 0.056, 24.103], [8.755, 9.28, 19.958], [4.032, 4.983, 25.922], [7.373, 1.423, 22.232], [2.277, 2.58, 23.912], [0.537, 4.98, 25.927], [9.279, 7.834, 23.911], [5.786, 0.057, 24.1], [2.309, 4.052, 20.069], [9.206, 1.313, 20.455], [5.568, 1.546, 20.234], [2.282, 2.716, 21.767], [7.618, 6.64, 22.185], [0.458, 6.693, 22.192], [5.787, 9.085, 25.489], [5.78, 2.583, 23.909], [2.575, 4.233, 17.892], [7.532, 4.984, 25.926], [9.403, 2.732, 21.79], [2.255, 10.138, 15.511], [0.527, 2.538, 25.867], [9.281, 3.834, 25.501], [5.807, 8.062, 21.784], [5.786, 5.304, 24.107], [4.056, 1.422, 22.294], [7.534, 6.423, 24.397], [7.608, 3.909, 21.901], [2.581, 9.287, 20.075], [2.288, 9.082, 25.49], [0.538, 6.417, 24.394], [7.415, 0.262, 20.514], [3.152, 2.498, 17.143], [2.293, 7.829, 23.905], [7.527, 2.541, 25.87], [4.041, 7.79, 25.862], [9.285, 5.307, 24.115], [4.084, 5.412, 20.528], [4.034, 1.171, 24.389], [0.635, 5.383, 20.57], [2.323, 6.611, 20.341], [4.029, 9.199, 22.163], [4.072, 6.698, 22.212], [0.542, 7.788, 25.861], [7.487, 4.446, 18.422], [2.286, 5.302, 24.104], [9.285, 9.086, 25.495], [0.573, 3.708, 14.982], [9.223, 6.678, 20.064], [0.535, 10.229, 25.92], [7.504, 5.273, 20.458], [2.295, 8.069, 21.743], [2.459, 1.385, 20.256], [2.282, 0.054, 24.101], [0.533, 1.17, 24.394], [2.283, 3.833, 25.497], [0.46, 9.149, 21.635], [5.787, 7.832, 23.905], [8.495, 1.054, 11.04], [10.12, 1.912, 17.656], [5.732, 9.481, 20.243], [0.592, 1.475, 22.259], [9.649, 6.715, 14.752], [7.37, 1.172, 18.506], [4.187, 6.175, 13.856], [9.496, 4.099, 20.05], [3.239, 1.482, 15.284], [8.664, 7.896, 18.302], [9.536, 3.992, 17.771], [1.117, 6.058, 13.104], [6.47, 4.744, 13.454], [5.76, 4.079, 20.209], [6.748, 10.193, 13.937], [3.46, 8.184, 11.343], [5.98, 2.781, 18.332], [8.862, 0.468, 16.908], [9.875, 6.539, 16.852], [10.21, 0.276, 15.093], [0.599, 0.032, 19.965], [10.152, 2.468, 13.648], [5.135, 0.708, 15.82], [7.516, 9.228, 22.085], [0.08, 8.744, 18.216], [2.319, 5.383, 16.164], [1.434, 7.331, 17.298], [2.487, 4.739, 14.174], [4.884, 8.734, 10.0], [3.999, 3.963, 22.0]]}, "structure_after_r2SCAN": {"cell_angstrom": [10.5, 10.5, 31.0], "elements": "O O O O O O Si O O O O Si O Si O O O O O O Si Si O O O Si O O Si Si O O Si O O O Si Si O O O Si O Si O Si O O O O O Si Si Si O O Si Si O Si O Si O Si O O O Si O O O Si O O O Hf O O O Hf Hf Hf O O O Hf Hf O O O O O O O O O O O Hf O O Hf O Hf O Hf O O Hf Hf O O Hf O O Hf Hf Hf O O O O O Hf Hf Hf O O O O O O Hf O O O Hf Hf O O Hf Hf O O Bi O O O Bi O O O Bi Bi Bi O O O O Bi Bi Bi O O Bi Bi O O O O Bi Bi O O", "tags": "100011010110110101000100011010111101001101001011100110001101101100100010121122221211212212122221111112212112212121122112222121111212211211122212111111111111111111111111111111", "positions_angstrom": [[7.749, 1.576, 15.528], [0.661, 9.747, 8.049], [6.392, 0.08, 5.784], [7.056, 6.276, 7.674], [7.636, 2.656, 12.068], [6.527, 4.539, 9.567], [3.548, 4.322, 8.296], [3.289, 10.229, 11.928], [1.014, 5.761, 5.426], [2.122, 8.387, 9.757], [6.454, 7.493, 13.419], [2.032, 4.522, 5.725], [10.326, 3.896, 12.093], [6.391, 9.139, 9.78], [0.21, 8.219, 5.931], [8.63, 2.099, 9.315], [8.786, 9.761, 6.774], [3.924, 5.192, 9.628], [6.623, 9.384, 8.198], [3.448, 2.837, 8.943], [7.683, 5.137, 8.605], [5.629, 6.105, 13.131], [4.848, 4.446, 7.327], [6.923, 8.059, 5.849], [3.56, 4.6, 5.073], [10.226, 6.523, 9.385], [5.443, 6.117, 11.492], [0.083, 6.417, 7.838], [1.717, 9.865, 9.274], [8.781, 2.547, 7.798], [6.732, 0.027, 10.55], [5.139, 3.562, 11.553], [1.751, 0.195, 12.057], [5.772, 2.185, 13.809], [0.452, 0.403, 5.671], [0.748, 5.763, 10.397], [10.4, 6.648, 6.227], [6.131, 1.59, 6.352], [9.261, 6.416, 12.037], [9.886, 7.986, 10.075], [1.228, 3.154, 5.276], [0.132, 5.432, 11.879], [7.602, 1.926, 6.911], [0.953, 1.858, 6.237], [0.722, 8.041, 15.156], [5.069, 4.354, 5.72], [8.802, 5.759, 9.584], [7.341, 7.929, 10.382], [8.329, 8.302, 15.033], [2.431, 1.623, 6.847], [10.278, 2.245, 7.291], [6.439, 1.004, 14.754], [6.296, 3.262, 12.684], [3.51, 1.493, 8.039], [5.62, 2.829, 5.4], [5.017, 1.381, 7.505], [8.717, 7.752, 11.2], [7.493, 8.716, 13.708], [8.871, 6.285, 5.741], [5.255, 4.833, 10.516], [1.04, 0.164, 10.565], [7.275, 6.494, 6.082], [8.549, 8.822, 12.441], [0.996, 9.598, 14.657], [2.263, 4.556, 7.337], [8.531, 4.134, 7.666], [1.536, 1.605, 12.828], [10.399, 9.663, 6.604], [6.222, 5.468, 5.327], [3.064, 0.186, 8.848], [1.051, 9.533, 13.018], [7.186, 9.444, 6.663], [4.203, 4.934, 18.368], [4.126, 9.964, 25.815], [0.942, 5.14, 18.35], [9.268, 7.831, 21.677], [9.362, 2.317, 23.814], [7.622, 7.524, 25.77], [7.628, 9.966, 25.818], [5.873, 3.565, 25.398], [5.829, 2.551, 21.772], [7.625, 0.906, 24.293], [0.7, 3.708, 21.904], [5.967, 6.349, 20.221], [4.123, 2.271, 25.765], [4.13, -0.195, 20.608], [4.128, 6.151, 24.292], [9.375, -0.213, 24.004], [8.839, 9.033, 19.883], [4.122, 4.714, 25.823], [7.448, 1.158, 22.14], [2.368, 2.311, 23.813], [0.628, 4.71, 25.828], [9.37, 7.565, 23.812], [5.877, -0.212, 24.001], [2.386, 3.803, 19.962], [9.273, 1.088, 20.36], [5.661, 1.292, 20.137], [2.386, 2.47, 21.67], [7.707, 6.377, 22.084], [0.539, 6.428, 22.083], [5.878, 8.816, 25.39], [5.871, 2.314, 23.81], [2.646, 4.034, 17.809], [7.623, 4.715, 25.827], [9.488, 2.501, 21.693], [2.404, 9.944, 15.412], [0.618, 2.268, 25.768], [9.372, 3.565, 25.402], [5.902, 7.803, 21.691], [5.877, 5.035, 24.008], [4.155, 1.158, 22.199], [7.625, 6.154, 24.298], [7.698, 3.655, 21.816], [2.666, 9.035, 19.995], [2.379, 8.813, 25.391], [0.629, 6.148, 24.295], [7.508, 0.012, 20.426], [3.18, 2.31, 17.026], [2.384, 7.56, 23.806], [7.618, 2.272, 25.771], [4.132, 7.521, 25.763], [9.376, 5.038, 24.016], [4.182, 5.158, 20.432], [4.125, 0.902, 24.29], [0.722, 5.128, 20.472], [2.415, 6.36, 20.242], [4.125, 8.943, 22.08], [4.163, 6.441, 22.107], [0.633, 7.519, 25.762], [7.549, 4.197, 18.328], [2.376, 5.033, 24.005], [9.376, 8.817, 25.396], [0.617, 3.646, 14.938], [9.289, 6.438, 19.951], [0.626, 9.96, 25.821], [7.591, 5.016, 20.374], [2.388, 7.807, 21.65], [2.598, 1.15, 20.157], [2.373, -0.215, 24.002], [0.624, 0.9, 24.295], [2.374, 3.564, 25.398], [0.548, 8.891, 21.567], [5.878, 7.563, 23.806], [8.472, 1.01, 11.015], [10.186, 1.775, 17.557], [5.831, 9.212, 20.147], [0.692, 1.201, 22.127], [9.669, 6.648, 14.688], [7.445, 0.904, 18.408], [4.212, 6.122, 13.85], [9.572, 3.87, 19.959], [3.337, 1.313, 15.188], [8.743, 7.684, 18.223], [9.593, 3.823, 17.646], [1.132, 5.987, 13.075], [6.514, 4.732, 13.431], [5.856, 3.817, 20.13], [6.835, 10.186, 13.861], [3.472, 8.177, 11.331], [6.068, 2.532, 18.244], [8.967, 0.305, 16.821], [9.964, 6.356, 16.751], [10.372, 0.192, 15.036], [0.713, -0.158, 19.936], [10.184, 2.391, 13.637], [5.247, 0.619, 15.78], [7.605, 8.974, 22.008], [0.142, 8.539, 18.1], [2.427, 5.234, 16.099], [1.52, 7.153, 17.214], [2.517, 4.648, 14.093], [4.889, 8.67, 9.97], [4.086, 3.711, 21.9]]}, "run_times": ["melt and quench of 2 cells with the learned potential PET-MAD, 64 runs (174 atoms): 2,103 to 5,799 s each on 4 vCPUs (AMD EPYC, Intel Xeon).", "r²SCAN relaxation, 127 runs (174 atoms): 125 to 728 s each on 16 vCPUs (AMD EPYC, Intel Xeon).", "HSE06 single point, 4 runs (174 atoms): 515 to 901 s each on 16 vCPUs (AMD EPYC)."]}